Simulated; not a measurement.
{"formula": "Sc3Au2Ga", "space_group": "P4/mmm", "property": "plasma frequency and Fermi velocity", "method": {"name": "r²SCAN", "program": "The DFT code and BoltzTraP2 26.3.1", "known_error": "In our tests on 28 metals, its plasma frequencies missed the measured ones by 13% in the median and were mostly too high, most of all in the magnets Fe and FeSn, at 1.7 and 2.6 times the measured."}, "notes": ["BoltzTraP2 interpolated the bands from 424 irreducible k-points. The sums over the Fermi surface are at 300 K, without spin–orbit coupling. The plasma frequency is Drude's, unscreened. All electrons are taken to have one mean free path λ, which isn't calculated. Correlations that make electrons heavier are left out."], "values": {"plasma_frequency_eV": 4.18, "rms_fermi_velocity_1e5_m_per_s": 4.82, "resistivity_times_mean_free_path_1e-16_ohm_m2": 14.2, "lowest_plasma_frequency_eV": 3.55, "highest_plasma_frequency_eV": 4.47, "resistivity_times_mean_free_path_along_best_axis_1e-16_ohm_m2": 13.4, "resistivity_times_mean_free_path_along_worst_axis_1e-16_ohm_m2": 16.4}, "structure": {"cell": {"a": 3.367, "c": 10.145}, "sites": [["Sc", "1a", 0, 0, 0], ["Sc", "2g", 0, 0, 0.3355], ["Au", "2h", 0.5, 0.5, 0.1742], ["Ga", "1d", 0.5, 0.5, 0.5]], "relaxed_in": "r²SCAN", "starting_structure": "a calculated one from the Open Quantum Materials Database"}, "ground_state": {"method": "r²SCAN", "program": "dft", "energy_above_hull_meV_per_atom": 10, "magnetic_order": "none"}, "notes_on_the_results": {"notes": ["The plasma frequency is 4.47 eV in the ab plane and 3.55 along c, with a root mean square of 4.18. On their own k-mesh, these sums have 0.55 states per eV and atom at the Fermi level.", "The resistivity times λ is 13.4 × 10⁻¹⁶ Ω m² in the ab plane and 16.4 along c, with a harmonic mean of 14.2."]}, "run_times": {"this_property": ["r²SCAN single point with band energies, 2 runs (6 atoms, 384 k-points): 12 s (bands at 72 k-points) and 13 s (bands at 180 k-points) on 4 vCPUs (AMD EPYC).", "r²SCAN single point with band energies, 3 runs (6 atoms, 384 k-points): from 7 s to 8 s (both of those: bands at 320 k-points) on 16 vCPUs (AMD EPYC), summing to 23 s.", "BoltzTraP2, band interpolation and Boltzmann transport, 3 runs (6 atoms, 6 bands): from 7 s (72 irreducible k-points) to 12 s (424 irreducible k-points) on 4 vCPUs (AMD EPYC), summing to 26 s.", "Together these used 9.5 vCPU-minutes."]}}